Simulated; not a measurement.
{"formula": "Cu2HgSiSe3S", "space_group": "Cm", "property": "point defect", "of": {"defect": "N on S's site"}, "method": {"name": "HSE06 supercell at one k-point, with the atoms held where r²SCAN left them after a search in PBEsol, and corrected for its size", "program": "VASP 6.6.1, with our DFT code for the band gap and the permittivities, our DFT code for the step to the valence-band top, and pydefect 0.10.1 for the correction", "known_error": "Only two deep acceptors' levels were checked, which were 0.06 and 0.13 eV deeper than measured. Any check of this hybrid's levels against measurement, here or in the notes, used r²SCAN's step from the supercell's highest filled level to the valence-band top. None was repeated with the hybrid's own step, which is used here. That step is calculated in our DFT code, and is taken to be the same in VASP."}, "notes": ["Only the nearest neighbours are listed, so longer bonds may be left out.", "The remaining notes are on the crystal's structure and ground state.", "r²SCAN puts Cu's and Ag's filled d levels too high, so such a compound's gap is typically 0.6 to 1.1 eV too narrow, and can close."], "caution": "Some of these results are doubtful; see the notes after them.", "values": {"host_band_gap_eV": 1.08, "stable_charges": [0, -1], "transition_levels": [{"charges": "0/-1", "above_valence_band_eV": null, "below_conduction_band_eV": null}]}, "structure": {"cell": {"a": 8.026, "b": 8.051, "c": 6.669, "beta": 126.51}, "sites": [["Cu", "4b", 0, 0.2351, 0], ["Hg", "2a", 0.501, 0, 0.4883], ["Si", "2a", 1.0006, 0, 0.4774], ["Se", "2a", 0.6435, 0, 0.2122], ["Se", "4b", 0.1289, 0.2204, 0.7511], ["S", "2a", 0.0912, 0, 0.2314]], "relaxed_in": "r²SCAN", "starting_structure": "a calculated one from the Open Quantum Materials Database"}, "ground_state": {"method": "r²SCAN", "program": "our DFT code", "energy_above_hull_meV_per_atom": 11, "magnetic_order": "none"}, "notes_on_the_results": {"notes": ["Charges from +1 to −1 were calculated, in a supercell of 48 atoms whose images lie 10.5 Å apart. There, at one mean-value k-point, away from Γ, VASP relaxed ten defect structures with PBEsol, and then, with r²SCAN, the best at each charge that the defect held. A relaxation stops, often at its first step in the second functional, once it is predicted to gain under 4 meV more in the first or 8 meV in the second, and that gain is counted. One that runs out of steps may have up to 50 meV left. The size correction (after Kumagai and Oba) uses a static permittivity of 11.7 to 16.2 by axis, from our DFT code's perturbation theory with r²SCAN. That functional gives this crystal a direct gap of only 0.37 eV, so the permittivity is a rough one, from a coarse k-mesh that avoids the points of high symmetry.", "VASP then ran HSE06 on two of the defect's structures and on the perfect cell, with the atoms held. Those are the states that were stable in r²SCAN or might become so, and the hybrid hasn't tested any other charge. The valence-band top is the perfect cell's highest level, moved by HSE06's own step from its k-point to the true top, and the gap of 1.1 eV is HSE06's by our DFT code. These values leave out spin–orbit coupling, which narrows the ground state's gap by 0.02 eV. The step from the perfect cell's highest filled level to the valence-band top is 0.28 eV, by two HSE06 runs in our DFT code on r²SCAN's structures: the perfect supercell at its one k-point, and the crystal's own cell on a k-mesh. Having only one k-point shifts that level, usually downwards through the exact exchange, and counting the step from it cancels that error.", "A carrier is widely spread in the hybrid. In so small a cell its exchange with itself and the size correction then make its level too deep, so that isn't settled. In our tests such acceptors came out 0.15 to 0.35 eV deeper than measured.", "As the Fermi level rises through the gap, the defect's charge goes from 0 to −1. (0/−1) isn't settled, and came out 0.12 eV above the valence-band top and 0.96 eV below the conduction-band bottom. No positive state was found to be stable in the gap.", "Counting from the valence-band top, the study from r²SCAN's energies, in the same gap, has (0/−1) shallow, about 0.047 eV from the valence-band top by a hydrogen-like model.", "At a charge of −1, it has 1 Si at 1.70 Å, 2 Cu at 1.96 Å and 1 Hg at 2.26 Å, where S had 1 Si at 2.15 Å, 2 Cu at 2.27 Å and 1 Hg at 2.65 Å. At a charge of 0, with one unpaired electron and 55% of the atoms' spin on two Cu and one N, it has 1 Si at 1.70 Å, 2 Cu at 1.95 Å and 1 Hg at 2.29 Å, where S had 1 Si at 2.15 Å, 2 Cu at 2.27 Å and 1 Hg at 2.65 Å.", "At a charge of 0 a carrier has a wide orbital, which in so small a cell gains up to 0.13 eV too much by exchange with itself, so it may be bound that much less.", "At a charge of −1 at least one starting structure didn't settle, or rearranged the whole cell, and is left out."]}, "run_times": {"this_property": ["Our DFT code, r²SCAN single point (8 atoms, 60 k-points): 10 s on 4 vCPUs (AMD EPYC).", "Our DFT code, HSE06 single point with band energies (8 atoms, 100 k-points, bands at 3 k-points): 93 s on 16 vCPUs (AMD EPYC).", "Our DFT code, r²SCAN single point with band energies (8 atoms, 5×5×5 k-mesh, bands at 4 k-points): 16 s on 4 vCPUs (AMD EPYC).", "Our DFT code, r²SCAN DFPT permittivity and Born charges with their ground state (8 atoms, 60 k-points): 2.7 min on 16 vCPUs (AMD EPYC).", "Our DFT code, r²SCAN DFPT Γ-point phonons with their ground state (8 atoms, 60 k-points): 16 min on 16 vCPUs (AMD EPYC).", "pydefect, finite-size charge corrections, 10 runs: 2 to 4 s each on 4 vCPUs, summing to 28 s.", "Our DFT code, HSE06 single point of the perfect supercell for the step to the valence-band top (48 atoms, 1 k-point): 46 s on 16 vCPUs (Intel Xeon).", "Our DFT code, HSE06 single point with band edges for the step to the valence-band top (8 atoms, 125 k-points): 32 s on 16 vCPUs (Intel Xeon).", "Its runs, timed or not, include those on the perfect crystal, and the semilocal search for the defect's structures."]}}